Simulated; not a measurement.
{"formula": "LaAgGe2S6", "space_group": "C2/c", "property": "elastic stiffness", "method": {"name": "r²SCAN, from the stresses under strains of about 1% with the atoms relaxed, at 0 K", "program": "dft", "known_error": "In our tests of r²SCAN on semiconductors and insulators without moments, the bulk modulus was typically 6% from the measured one (167 crystals), and the shear modulus 4%, mostly too high (57)."}, "notes": ["The constants are the independent ones, in Voigt's notation, with x along a and y in the plane of a and b.", "The remaining notes are on the crystal's structure and ground state.", "r²SCAN puts Cu's and Ag's filled d levels too high, so such a compound's gap is typically 0.6 to 1.1 eV too narrow, and can close."], "values": {"bulk_modulus_GPa": null, "shear_modulus_GPa": null, "young_modulus_GPa": null, "poisson_ratio": null, "elastically_stable": false, "elastic_constants_GPa": {"C11": 70.4, "C12": 25.9, "C13": 29.6, "C22": 29.9, "C23": 23.1, "C33": 78.5, "C44": -8.5, "C55": 14.3, "C66": 16.2, "C15": 3.3, "C25": -6.6, "C35": 6.5, "C46": -7.9}, "density_g_per_cm3": 4.02}, "structure": {"cell": {"a": 13.208, "b": 11.428, "c": 6.865, "beta": 111.1}, "sites": [["Ag", "4e", 0, 0.2691, 0.25], ["La", "4e", 0, 0.852, 0.25], ["Ge", "8f", 0.2026, 0.4318, 0.728], ["S", "8f", 0.1192, 0.0606, 0.1607], ["S", "8f", 0.1311, 0.428, 0.9838], ["S", "8f", 0.1453, 0.2601, 0.588]], "relaxed_in": "r²SCAN", "starting_structure": "a calculated one from the Alexandria database"}, "ground_state": {"method": "r²SCAN", "program": "dft", "energy_above_hull_meV_per_atom": 86, "magnetic_order": "none"}, "notes_on_the_results": {"notes": ["The crystal is mechanically unstable, and has no moduli: a strain in the proportions ε₄ = 1, ε₆ = 0.3 lowers its energy."]}, "run_times": {"this_property": ["r²SCAN relaxation in a fixed cell for the elastic constants, 9 runs (20 atoms, 45 k-points): from 11 s (3 steps) to 52 s (7 steps) on 16 vCPUs, summing to 5.3 min."]}}